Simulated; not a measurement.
{"step": "CNH2* → CNH* + H*", "face": "ZrSi₂(021)", "about": "Part of a network of reactions for the thermal atomic layer deposition of ZrSi2 on itself. The slab was cut from the crystal at rev-vdW-DF2's lattice (a = 3.698, b = 14.789, c = 3.674 Å), and is 8.9 Å thick, with its lowest 56% of atoms held and Si outermost. In rev-vdW-DF2 it had the lowest surface energy, by only 2.8%, of 36 endings of 9 low-index faces that aren't polar, each in its smallest cell, at chemical potentials midway between those of the film's equilibria with its two neighbouring solids. In rev-vdW-DF2's tests of this slab with Cl, CO and an adatom, a finer k-mesh than the energies' moved an energy of adsorption by up to 0.02 eV (1.3%), a wider cell (where the site was the same) by 0.03 eV (2.3%), and more held layers by 0.10 eV (7.1%), where the percentages are of those energies' mean size. By rev-vdW-DF2's static energies this ending would take up more Si even at the film's Si-poor limit, so a lone fragment here binds to a face that would probably be partly covered.", "method": "Plane-wave PAW DFT in our DFT code. rev-vdW-DF2 made the structures and vibrations, from starts that learned potentials proposed, and r²SCAN+rVV10, optB88-vdW and RPBE are single points on those structures. optB88-vdW is close kin to rev-vdW-DF2, so their agreement shows little, and RPBE has no dispersion, so it binds large fragments too weakly. A star marks what is adsorbed. Each fragment is alone in its cell on a clean face, where a film that grows is crowded and rough. Energies are electronic, with no zero-point energy unless they say so. The slab is Zr18Si36, with its lowest 30 atoms held, in a cell of 0.92 nm² by 25 Å, with a dipole correction. Its k-mesh is 2×2 shifted for structures and 3×3 for energies, which are extrapolated from a Gaussian smearing of 0.2 eV. Each energy had a search for lower electronic states. rev-vdW-DF2's also tested for a magnet, and the other methods have spin only where it found one. Wavenumbers are with the slab held still, so by the reduced mass the stretch of a bond to one of its atoms is too low, by up to about half where that atom is much the lighter. Reactants and products are each at their lowest found, and apart, from runs that aren't among those timed here. Atoms count as bonded within 1.22 times the sum of their covalent radii plus 0.1 Å, and hollows of different stacking aren't told apart.", "search": "The learned potential PET-MAD began 18 scans and 40 guesses with the bonds half made, and refined the lowest, which it also tried at 24 other places. Another learned potential climbed from 32 copies of the lowest tops. DFT tried 2 of the lowest paths, and a lower one may exist. Moves between sites and conformers are taken to be faster than the step. One calculator jumped between all these structures, which is the likely cause of any warning on its trajectory's energy.", "known_errors": ["Against 15 barriers of small molecules on Ru, Rh, Ir and NiAl, derived from measurements (three are those of functionals that match molecular beams, one of them RPBE), the mean absolute error was 0.41 eV (46% of the mean size) in rev-vdW-DF2, 0.50 (55%) in r²SCAN+rVV10, 0.35 (39%) in optB88-vdW and 0.16 (18%) in RPBE. On average rev-vdW-DF2 put the 7 from the gas 0.56 eV (77%) too low, the 5 splittings on the surface 0.29 eV (31%) too low and the 3 recombinations 0.28 eV (22%) too high. In rev-vdW-DF2, 29 differences between them of over 0.2 eV (0.87 on average) were 58% off, and 86% had the right sign. So rev-vdW-DF2 missed our pass mark (0.2 eV and 25%, with differences under 50% off and 85% right in sign). RPBE met it. Trends between faces are barely tested. No measured case had a halogen, a precursor or a large ligand, or was on Mo or a silicide.", "A random 162 steps were searched again on PET-MAD alone, about three times as hard and from another seed. In rev-vdW-DF2 its top was over 0.1 eV lower (about 14% of a typical barrier) in 24, and that much higher in 11. Only 10 of the lower ones were converged saddles that lead to the products, and those were at most 0.5 eV lower.", "As a test of the program alone, VASP made r²SCAN+rVV10 single points on the same structures for 1099 steps of smaller fragments without spin. Its barriers differed from our DFT code's by a mean 0.004 eV (0.6% of their mean size), and by at most 0.03."], "outcome": "The top is a saddle that was converged on DFT's forces, with a negative curvature along its mode. DFT relaxations from its two sides gave the structures before and after it. Those could stop at 0.05 eV/Å, so either may be a shelf and no true minimum.", "top_above_the_reactants_eV": {"rev-vdW-DF2": 0.83, "r²SCAN+rVV10": 0.85, "optB88-vdW": 0.83, "RPBE": 0.81, "range": "0.04 eV, 5% of their mean size (0.02 eV without RPBE)"}, "reaction_energy_eV": {"rev-vdW-DF2": -0.27, "r²SCAN+rVV10": -0.4, "optB88-vdW": -0.29, "RPBE": -0.15, "range": "0.25 eV, 90% of their mean size (0.13 eV without RPBE)", "signs": "agree"}, "rates": {"about": "By transition-state theory, at kT/h over the highest in free energy of the top and the two sides, with no tunnelling, diffusion or count of equivalent paths. Where two fragments meet, a constant is per site, and is to be multiplied by both coverages. The adsorbate's atoms vibrate harmonically on a rigid slab, with imaginary modes and those under 50 cm⁻¹ raised to that, which understates the entropy of what is loosely bound.", "°C": [200, 300, 400], "forward": {"rev-vdW-DF2_zero_point_change_to_the_top_eV": -0.23, "rev-vdW-DF2_prefactor_over_the_top_at_300_°C_per_s": "8.8e+12", "log10_rate_constant_per_s": {"rev-vdW-DF2": [6.5, 7.7, 8.6], "r²SCAN+rVV10": [6.3, 7.5, 8.4], "optB88-vdW": [6.5, 7.7, 8.5], "RPBE": [6.7, 7.8, 8.6], "range": [0.4, 0.3, 0.2], "range_without_RPBE": [0.2, 0.2, 0.2]}}, "backward": {"rev-vdW-DF2_zero_point_change_to_the_top_eV": -0.09, "rev-vdW-DF2_prefactor_over_the_top_at_300_°C_per_s": "1.5e+13", "log10_rate_constant_per_s": {"rev-vdW-DF2": [2.4, 4.3, 5.7], "r²SCAN+rVV10": [0.7, 3.0, 4.5], "optB88-vdW": [2.1, 4.1, 5.5], "RPBE": [3.8, 5.5, 6.7], "range": [3.1, 2.5, 2.2], "range_without_RPBE": [1.7, 1.3, 1.2]}}}, "in_rev-vdW-DF2": {"apart": {"CNH2*": "C to 1 Si and 2 Zr; N to 1 Zr", "CNH*": "C to 1 Si and 2 Zr; N to 1 Si and 1 Zr", "H*": "H to 1 Si and 1 Zr"}, "along_the_path": {"before": {"eV_against_the_top_on_the_structures_mesh": -0.82, "parting_N2–H4_Å": 1.02, "bonded": "C to 1 Si and 2 Zr; N to 1 Zr"}, "top": {"eV_against_the_top_on_the_structures_mesh": 0.0, "parting_N2–H4_Å": 1.51, "bonded": "C to 1 Si and 2 Zr; N to 1 Zr; H to 1 Si"}, "after": {"eV_against_the_top_on_the_structures_mesh": -0.57, "parting_N2–H4_Å": 2.46, "bonded": "C to 1 Si and 2 Zr; N to 1 Si and 1 Zr; H to 1 Si"}}, "at_the_top": {"bonds_to_the_slab_Å": {"C1–Si(s)": [1.89], "C1–Zr(s)": [2.33, 2.45], "N2–Zr(s)": [2.59], "H4–Si(s)": [1.69]}, "own_bonds_Å": {"C1–N2": 1.32, "N2–H3": 1.03}, "bader_charge_e": -1.49, "bader_charges_e": {"C1": -0.57, "N2": -1.1, "H3": 0.36, "H4": -0.18}, "work_function_eV": {"clean": 4.95, "with_it": 4.72}, "d_band_centre_of_the_bonded_atoms_when_clean_eV": 1.31, "largest_move_of_a_slab_atom_Å": 0.3, "wavenumbers_cm-1": "954i 190 311 354 406 469 639 673 1028 1151 1346 3227", "structure_Å": "C1 0.00 0.00 0.51; N2 0.06 -1.07 1.28; H3 -0.77 -1.30 1.86; H4 0.71 -2.29 0.69; Zr(s) 1.20 1.28 -1.01; Zr(s) -0.82 -1.66 -1.08; Si(s) -1.53 1.02 0.09; Si(s) 1.47 -3.24 -0.49"}}, "run_times": ["a search for a fragment's poses with the learned potential PET-MAD (58 atoms): 109 s on 16 vCPUs (Intel Xeon).", "a search for a step's saddles with the learned potential PET-MAD (58 atoms): 636 s on 16 vCPUs (AMD EPYC).", "rev-vdW-DF2 search for a saddle and its ends in our DFT code, with the learned potential PET-MAD choosing the steps (58 atoms): 1,842 s on 16 vCPUs (Intel Xeon).", "rev-vdW-DF2 relaxation of a slab in our DFT code (54 atoms): 18 s on 16 vCPUs (AMD EPYC).", "rev-vdW-DF2 single point on a slab in our DFT code, with a search for lower electronic states, 3 runs (54 to 58 atoms): 11 to 119 s each on 16 vCPUs (AMD EPYC).", "r²SCAN+rVV10 single point on a slab in our DFT code, with a search for lower electronic states, 2 runs (54 to 58 atoms): 57 to 105 s each on 16 vCPUs (AMD EPYC, Intel Xeon).", "optB88-vdW single point on a slab in our DFT code, with a search for lower electronic states, 2 runs (54 to 58 atoms): 50 to 88 s each on 16 vCPUs (Intel Xeon).", "RPBE single point on a slab in our DFT code, with a search for lower electronic states, 2 runs (54 to 58 atoms): 15 to 16 s each on 16 vCPUs (AMD EPYC).", "searches for saddles and their ends with a learned potential, and not DFT (58 atoms): 16 s on one shared H100.", "rev-vdW-DF2 force constants of an adsorbate by finite differences in our DFT code (58 atoms): 279 s on 16 vCPUs (Intel Xeon)."]}